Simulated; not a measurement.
{"formula": "KHgCoCl6", "space_group": "C2", "property": "effective masses", "method": {"name": "r²SCAN+U+rVV10 without spin–orbit coupling or phonons, as the bare bands' conductivity masses, averaged over each edge's carriers at 300 K", "program": "The DFT code and BoltzTraP2 26.3.1"}, "notes": ["A carrier's mass is the harmonic mean over directions.", "The distance to the next band is the least at one k-point, among the states within 0.1 eV of the edge.", "The moments are held in their order, which a real crystal may have lost at 300 K. Another order, even of nearly the same energy, can halve or double a heavy mass.", "Values are capped at 50 mₑ. A heavier mass is only rough, and the interpolation's noise can make it far too light.", "These masses can depend strongly on the U, and with the same U two codes differed by a quarter in one of our tests. Real carriers in such a crystal may hop as small polarons, which are left out.", "The remaining notes are on the crystal's structure and ground state.", "In our tests on five chlorides and bromides, the gap in r²SCAN with a U was up to 1.5 eV too narrow.", "r²SCAN+U+rVV10 can choose the wrong magnetic order, or give one to a crystal that really has none."], "caution": "Some of these results are doubtful; see the notes after them.", "values": {"electron_mass_mₑ": "over 50", "electron_masses_by_direction_mₑ": {"along a": "over 50", "normal to the ab plane": "over 50", "along b": "over 50"}, "electron_mass_within_layers_mₑ": "over 50", "electron_density_of_states_mass_mₑ": 19, "effective_density_of_conduction_states_at_300_K_per_cm3": 2.1e+21, "distance_to_the_next_conduction_band_of_its_spin_eV": 0.1, "hole_mass_mₑ": 6.1, "hole_masses_by_direction_mₑ": {"at 2° from a": 2.6, "along b": 17, "at 2° from the normal to the ab plane": 22}, "hole_mass_within_layers_mₑ": 4.6, "hole_density_of_states_mass_mₑ": 6.9, "effective_density_of_valence_states_at_300_K_per_cm3": 4.5e+20, "distance_to_the_next_valence_band_of_its_spin_eV": 0.03}, "structure": {"cell": {"a": 5.129, "b": 15.742, "c": 6.99, "beta": 106.19}, "sites": [["K", "2a", 0, 0, 0], ["Hg", "2b", 0, 0.3332, 0.5], ["Co", "2b", 0, 0.592, 0.5], ["Cl", "4c", 0.1266, 0.5026, 0.296], ["Cl", "4c", 0.1004, 0.8286, 0.25], ["Cl", "4c", 0.1645, 0.1587, 0.304]], "relaxed_in": "r²SCAN+U+rVV10 (U = 2.3 eV on Co)", "starting_structure": "a calculated one from the Alexandria database"}, "ground_state": {"method": "r²SCAN+U+rVV10", "program": "dft", "energy_above_hull_meV_per_atom": 89, "magnetic_order": "antiferromagnetic"}, "notes_on_the_results": {"notes": ["Electrons: 81 mₑ along a, 1400 normal to the ab plane and 1700 along b, with a harmonic mean of 220. Within the layers the mass runs from 81 mₑ along a to 1400 normal to the ab plane, with a harmonic mean of 150. Their density-of-states mass, with all bands and valleys, is 19.0 mₑ. At the edge's own wavevector, the next band of its spin lies 0.12 eV higher. Among the states within 0.1 eV of the edge, that vertical distance falls to about 0.10 eV.", "The gap of these bands, 1.31 eV, is well under HSE06's, 2.32, but HSE06 can overstate the gaps of such compounds, so either may be the nearer.", "The magnetic cell is twice as large as the crystal's primitive cell. That folds the bands, so the next band can be the same one, brought from another wavevector."], "on_the_method": {"known_error": "We have no test on magnets or on bands as narrow as its electrons' and holes', whose masses depend strongly on the functional and the U, and whose real carriers often hop as small polarons."}}, "run_times": {"this_property": ["r²SCAN+U+rVV10 single point with band energies, 5 runs (18 atoms, 80 k-points, spin-polarised): from 65 s (bands at 37 k-points) to 4.1 min (bands at 320 k-points) on 16 vCPUs (Intel Xeon), summing to 14 min.", "BoltzTraP2, band interpolation and Boltzmann transport (18 atoms, 16 bands, 331 irreducible k-points): 5 s on 4 vCPUs (AMD EPYC).", "Together these used 3.8 vCPU-hours."]}}